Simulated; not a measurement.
{"formula": "Sr3Si2As4", "space_group": "C2/c", "property": "surface energy and band edges", "of": {"face": "(1 1 -1)", "termination": "SrAs, with Sr at 0.75 Å beneath it as cut"}, "method": {"name": "r²SCAN+rVV10 on a slab, with HSE06 for the band edges that are marked so", "program": "dft", "known_error": "In our tests on ten faces, ionisation energies were on average 0.4 eV off in HSE06 and 0.8 in r²SCAN, and up to 1.1 and 1.7 too low (MgO), and seven faces' affinities 0.3 and 0.4 eV off on average, and up to 0.9 and 1.2; the surface energy is untested."}, "notes": ["The cut breaks 16.2 Sr–As (3.10 to 3.31 Å) bonds per nm², for the two new faces together.", "The slab is bare and stoichiometric. A learned potential (PET-OMat) chose its cut and starting positions, from which r²SCAN+rVV10 relaxed it, with its middle held. A reconstruction may have been missed.", "The remaining notes are on the crystal's structure and ground state.", "The gap in r²SCAN+rVV10 is typically 20 to 30% too narrow, by our tests."], "caution": "Some of these results are doubtful; see the notes after them.", "structure": {"cell": {"a": 9.197, "b": 16.824, "c": 7.373, "beta": 122.49}, "sites": [["Sr", "4e", 0, 0.0582, 0.25], ["Sr", "4e", 0, 0.5655, 0.25], ["Sr", "4e", 0, 0.8136, 0.25], ["Si", "8f", 0.1514, 0.3209, 0.3441], ["As", "8f", 0.245, 0.4334, 0.2523], ["As", "8f", 0.2467, 0.1968, 0.2816]], "relaxed_in": "r²SCAN+rVV10", "starting_structure": "a measured one from the Crystallography Open Database", "slab": {"atoms": 54, "thickness_A": 19.5, "surface_cell": {"a": 8.13, "b": 9.59, "gamma": 108.0}}}, "values": {"surface_energy_J_per_m2": 0.89, "ionisation_energy_eV": 2.76, "electron_affinity_eV": 1.59, "ionisation_energy_hse06_eV": 2.91, "electron_affinity_hse06_eV": 1.41, "gap_at_face_eV": 1.17, "tensile_surface_stress_averaged_over_directions_N_per_m": 0.2, "outer_atoms_move_out_from_slab_middle_A": {"As": 0.04, "Sr": 0.31}}, "ground_state": {"method": "r²SCAN+rVV10", "program": "dft", "energy_above_hull_meV_per_atom": 0, "magnetic_order": "none"}, "notes_on_the_results": {"notes": ["Relaxing moves Sr atoms by up to 2.2 Å, so the values are of a face that has rearranged, and may no longer end as it was cut."]}, "run_times": {"this_property": ["The learned potential PET-OMat, first guess at the structure, which DFT may not use (18 atoms): 10 s on 4 vCPUs (Intel Xeon).", "The learned potential PET-OMat, screening and relaxations of candidate slabs, 3 runs (at most 128 atoms): from 45 s (1 face) to 5.5 min (14 faces) on 16 vCPUs, summing to 8.2 min.", "r²SCAN+rVV10 relaxation in a fixed cell, 6 runs (cell with vacuum): from 26 s (36 atoms, 6 k-points, 7 steps) to 61 s (36 atoms, 4 k-points, 10 steps) on 16 vCPUs (AMD EPYC), summing to 3.9 min.", "r²SCAN+rVV10 single point, 8 runs (cell with vacuum): from 14 s (36 atoms, 4 k-points) to 38 s (54 atoms, 9 k-points) on 16 vCPUs (AMD EPYC), summing to 3.0 min.", "r²SCAN+rVV10 single point, 4 runs: from 14 s (18 atoms, 3×3×3 k-mesh) to 34 s (36 atoms, 4 k-points, cell with vacuum) on 4 vCPUs (AMD EPYC), summing to 89 s.", "r²SCAN+rVV10 single point with band energies, 3 runs (54 atoms, 9 k-points, cell with vacuum): from 68 s (bands at 14 k-points) to 76 s (bands at 20 k-points) on 16 vCPUs (AMD EPYC), summing to 3.6 min.", "r²SCAN+rVV10 single point with band energies, 2 runs (18 atoms, bands at 1 k-point): 15 s (20 k-points) and 20 s (36 k-points) on 4 vCPUs (AMD EPYC).", "HSE06 single point with band energies (18 atoms, 36 k-points, bands at 6 k-points): 47 s on 32 vCPUs (AMD EPYC).", "HSE06 single point, 3 runs (36 atoms, 4 k-points, cell with vacuum): 12 to 19 min each on 16 vCPUs (AMD EPYC), summing to 45 min.", "Together these used 18 vCPU-hours.", "These runs were for 3 cuts of its faces together."]}}